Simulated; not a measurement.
{"formula": "C6N3S2F4", "space_group": "C2/c", "property": "relaxed structure and formation energy", "method": {"name": "r²SCAN+rVV10", "program": "dft", "known_error": "On crystals of molecules or chains in our tests, it missed measured formation enthalpies by 0.07 eV per atom and volumes by 3% on average. Its competing phases and elements may have used any of our builds. Put on one zero, their energies agreed within 0.13 meV per atom in nine of ten, but about one magnetic run in fifty ended in another state."}, "notes": ["A learned potential took the relaxation's first steps, and DFT finished it. No distortion of lower symmetry was looked for, except any that an order of spins or orbitals brings, so the crystal may be unstable against one.", "The hull is built from a list of measured and predicted phases of these elements, in the same method. Most of those were relaxed by a learned potential and then loosely by DFT, which in a few left the potential's cell as it was.", "The cohesive energy is relative to free atoms, and not to free molecules.", "A label such as C1 counts that element's sites, in the structure's order.", "The formation energy is relative to graphite, N₂ molecules, orthorhombic S₈ and F₂ molecules.", "Our list of phases has no other structure of this formula, so none was compared."], "caution": "Some of these results are doubtful; see the notes after them.", "structure": {"cell": {"a": 17.301, "b": 9.551, "c": 11.554, "beta": 127.46}, "sites": [["C", "8f", 0.0934, 0.1519, 0.4257], ["C", "8f", 0.0965, 0.0073, 0.4205], ["C", "8f", 0.1199, 0.3873, 0.3572], ["C", "8f", 0.1267, 0.2332, 0.3632], ["C", "8f", 0.1626, 0.0132, 0.3035], ["C", "8f", 0.1638, 0.1584, 0.3027], ["N", "8f", 0.1156, 0.4534, 0.252], ["N", "8f", 0.1176, 0.4538, 0.4567], ["N", "8f", 0.1296, 0.0612, 0.8604], ["S", "8f", 0.1086, 0.3776, 0.7551], ["S", "8f", 0.1096, 0.3772, 0.9397], ["F", "8f", 0.0537, 0.209, 0.4828], ["F", "8f", 0.0611, 0.0689, 0.9747], ["F", "8f", 0.1971, 0.0558, 0.7443], ["F", "8f", 0.2021, 0.2218, 0.2466]], "relaxed_in": "r²SCAN+rVV10", "before_relaxation": {"source": "a measured one from the Crystallography Open Database", "space_group": "C2/c", "cell": {"a": 17.781, "b": 9.626, "c": 11.346, "beta": 125.71}, "sites": [["C", "8f", 0.0921, 0.1475, 0.4184], ["C", "8f", 0.0963, 0.0037, 0.415], ["C", "8f", 0.1179, 0.3816, 0.3476], ["C", "8f", 0.1257, 0.228, 0.3558], ["C", "8f", 0.1645, 0.0095, 0.2999], ["C", "8f", 0.1643, 0.1539, 0.2972], ["N", "8f", 0.1061, 0.4447, 0.2334], ["N", "8f", 0.1226, 0.4488, 0.4547], ["N", "8f", 0.131, 0.0647, 0.8566], ["S", "8f", 0.1003, 0.3863, 0.738], ["S", "8f", 0.1132, 0.3829, 0.9335], ["F", "8f", 0.0517, 0.2044, 0.4745], ["F", "8f", 0.0608, 0.0716, 0.9695], ["F", "8f", 0.1999, 0.059, 0.7418], ["F", "8f", 0.202, 0.2174, 0.24]]}}, "values": {"formation_energy_eV_per_atom": -0.383, "energy_above_hull_meV_per_atom": 305, "cohesive_energy_eV_per_atom": 5.07, "band_gap_eV": 1.23, "gap_is_direct": true, "least_direct_gap_eV": 1.23, "density_g_per_cm3": 2.23, "volume_Å3_per_atom": 12.63, "magnetic_order": "none", "dimensions_of_bonding": 0, "is_polar": false, "nearest_neighbours_Å": {"C–N": 1.31, "C–F": 1.32, "C–C": 1.39, "N–S": 1.62}, "neighbours": {"C1 and C6": "1 F at 1.32 to 1.33 Å and 2 C at 1.39 to 1.40 Å", "C2 and C5": "1 N at 1.31 Å, 1 F at 1.32 to 1.33 Å and 1 C at 1.39 Å", "C3": "2 N at 1.33 Å (123° apart) and 1 C at 1.47 Å", "C4": "3 C (2 at 1.40 and 1 at 1.47 Å)", "N1 and N2": "1 C at 1.33 Å and 1 S at 1.62 Å (C–N–S 114 to 115°)", "N3": "2 C at 1.31 Å (117° apart)", "S1 and S2": "1 N at 1.62 Å and 1 S at 2.12 Å (N–S–S 94°)", "F1, F2, F3 and F4": "1 C at 1.32 to 1.33 Å"}, "lowest_mixture_of_other_formulas": [{"formula": "CF4", "space_group": "C2/c", "share_of_atoms": 0.333, "formation_energy_eV_per_atom": -2.036, "structure_is_from": "the Materials Project"}, {"formula": "C", "share_of_atoms": 0.333}, {"formula": "N2", "space_group": "P4_2/mnm", "share_of_atoms": 0.2, "formation_energy_eV_per_atom": -0.047, "structure_is_from": "the Materials Project"}, {"formula": "S", "share_of_atoms": 0.133}], "energy_above_that_mixture_meV_per_atom": 305}, "measured": ["The calculation began from the structure of COD 7226186 (doi:10.1039/C6CE01095D).", "Measured: volume 13.14 Å³/atom (90 K, diffraction)."], "notes_on_the_results": {"notes": ["The strongest bonds, judged by their lengths, form separate C₆N₃S₂F₄ groups, and the shortest contact between those is F–F at 2.67 Å.", "The relaxed crystal is itself among the listed phases, and the Materials Project or the COD lists a sample in its space group.", "No moments survive from a start with parallel spins.", "The band gap is direct, at Γ.", "In our tests on crystals of molecules, so narrow a gap in r²SCAN+rVV10 was typically 25 to 40% narrower than HSE06's, which may itself be too narrow."]}, "run_times": {"relaxation_and_ground_state": ["The learned potential PET-MAD, first guess at the structure, which DFT may not use (60 atoms): 30 s on 4 vCPUs (AMD EPYC).", "r²SCAN+rVV10 single point (60 atoms, 16 k-points, spin-polarised): 22 s on 16 vCPUs (Intel Xeon).", "r²SCAN+rVV10 relaxation, 2 runs (60 atoms): 36 s (60 k-points, 2 steps) and 52 s (16 k-points, 10 steps) on 16 vCPUs (Intel Xeon).", "r²SCAN+rVV10 single point with band energies, 2 runs (60 atoms, 16 k-points): 19 s (bands at 14 k-points) and 44 s (bands at 58 k-points) on 16 vCPUs (Intel Xeon).", "Together these used 48 vCPU-minutes."]}}